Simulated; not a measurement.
{"material": "amorphous SiO₂/largely crystalline HfO₂ with an oxide layer of 75% Yb and 25% Ti", "family": "dipole layers between amorphous silica and largely crystalline hafnia", "design": {"dopant": "Ti", "codopant": "Yb", "share": 75}, "added_cations_1e14_per_cm2": {"Ti": 1.81, "Yb": 5.44}, "method": "Learned potentials made this structure. NEP89 quenched the two films, and PET-MAD relaxed them, and then, with every mass set to 25 u, melted the middle of the stack at 5000 K, held it at 3200 K for 4.5 ps, cooled it to 1400 K in 9 ps and then to 100 K, and relaxed it. r²SCAN in VASP at 420 eV (PAW, Γ point, dipole correction) then relaxed it for up to 12 steps, towards 0.12 eV/Å. Atoms tagged 0 stayed where the potentials put them, and those tagged 2 moved as one body. A threshold shift is the vacuum step of a blank, which is the same stack with a layer of HfO₂, less this stack's. The learned potential is poor for open 4f shells, so it melted Lu in place of Yb, and only the DFT relaxation tells the two apart. There Yb is trivalent, with its 4f electrons held in the core, so their levels are left out of the gap. Our DFT code has no PAW file of Eu, Gd or Yb with 4f in the core, so VASP calculated these cells. The undoped ones are our DFT code's.", "check_against_measurements": "This method missed its check: for six elements, differences between mean shifts were 0.32 V off, where 0.25 was allowed and predicting no change gives 0.44. That supports a large change's direction, and not its size. The other quantities are unchecked. Measured with Ti alone, in other stacks: about +0.25 V for 1 nm of its oxide (Maeng et al., Applied Physics Letters 96, 082905, 2010). No measured shift was compared for Yb.", "limits": "There is no silicon channel, gate metal or fixed charge, and the layer was put at the interface by hand. The potentials have no explicit long-range electrostatics. PET-MAD's energies favour large dipoles more than r²SCAN's do, so it probably exaggerates differences between layers. The slab's free faces can set its gap. The melt's height is fixed by an assumed volume for each oxide, which the added thickness mostly repeats.", "note": "This is one small glass. Its step scatters from glass to glass by 0.6 to 1.2 V, depending on the layer, so only the mean of many is a prediction. A state's shares are of its weight inside VASP's PAW spheres, and another division would give other shares.", "zero_of_the_shifts": "The blank only adds HfO₂ to HfO₂, which should shift nothing, yet its vacuum step lies 0.26 ± 0.05 V from that of the stack with no layer, for an unknown cause. So the zero of these shifts is unsure by about that much, and those from the blank were mostly more negative than the measured ones. This layer's mean shift is negative from the blank and positive from the stack with no layer, so the calculation doesn't show which way it moves a threshold.", "threshold_shift_of_all_cells_V": {"mean": -0.137, "standard_error": 0.068, "cells": 126, "mean_from_the_stack_with_no_layer": 0.123}, "r2SCAN": {"vacuum_step_hafnia_less_silica_eV": -1.566, "slab_gap_eV": 3.792, "highest_filled_state_shares": {"Si": 0.0, "O": 0.92, "Hf": 0.07, "Yb": 0.01, "Ti": 0.0}, "lowest_empty_state_shares": {"Si": 0.01, "O": 0.1, "Hf": 0.01, "Yb": 0.04, "Ti": 0.85}, "threshold_shift_V": 0.604, "largest_force_left_eV_per_angstrom": 0.334, "dopants": {"Ti": {"effective_coordination_number": 4.19, "oxygen_bond_angstrom": 1.856, "share_of_its_oxygens_on_Si": 0.44, "share_of_its_oxygens_on_Hf": 0.22}, "Yb": {"effective_coordination_number": 5.3, "oxygen_bond_angstrom": 2.211, "share_of_its_oxygens_on_Si": 0.38, "share_of_its_oxygens_on_Hf": 0.5}}, "Si_O_Si_bridges": 43, "oxygens_on_one_Si": 10, "O_O_bonds": 0}, "structure_from_the_learned_potentials": {"cell_angstrom": [10.5, 10.5, 29.0], "elements": "Si O Si O O Si Si O Si O O O O Si O Si O O O O Si O Si O O Si Si Si O O O O Si O O Si O O O Si O O O Si O Si O O O O O O O Si Si O O O O O O O Si Si Si O Si O O Si O O Hf Hf Hf Hf Hf O O O Hf Hf O Hf Hf O O O O O O Hf O O O O O O Hf Hf O Hf O O O O O O Hf O O O Hf O Hf O Hf Hf O O O O O Hf O Hf O O O O O Hf Hf O Hf Hf O O O O O O O O Yb O O Yb O Yb O Yb O O O O O O O O O Yb Ti Ti Yb", "tags": "111100101001000000000101111000010101001010100010101100110001111111110011222122222111221121121212111112121112121222121121221212121221122121112122111111111111111111111", "positions_angstrom": [[7.8, 5.102, 8.998], [10.445, 8.637, 14.757], [1.375, 0.95, 12.128], [0.428, 7.541, 12.633], [0.617, 8.298, 5.813], [5.634, 7.336, 8.493], [6.687, 4.861, 11.897], [6.863, 6.361, 8.943], [0.253, 9.086, 13.253], [8.092, 10.269, 7.889], [0.619, 5.64, 5.948], [4.928, 7.896, 9.815], [3.835, 1.949, 5.322], [0.667, 4.243, 6.778], [4.625, 6.351, 7.667], [8.202, 0.136, 6.294], [4.425, 3.103, 7.564], [7.179, 9.641, 5.482], [0.771, 4.534, 8.377], [8.822, 2.155, 8.523], [4.677, 1.736, 8.402], [5.315, 4.095, 12.027], [8.435, 2.931, 7.156], [2.753, 9.357, 9.296], [7.675, 4.516, 13.214], [1.151, 7.444, 11.174], [4.187, 1.026, 11.326], [1.352, 7.004, 6.408], [7.817, 1.752, 6.171], [5.42, 7.312, 5.321], [9.778, 3.491, 6.456], [0.459, 8.578, 10.232], [3.579, 0.453, 5.965], [7.411, 8.765, 11.593], [2.006, 3.444, 6.346], [3.681, 8.679, 10.423], [9.753, 10.49, 5.814], [1.272, 7.04, 8.042], [2.746, 7.681, 11.306], [5.799, 8.831, 5.887], [5.352, 1.377, 12.353], [2.869, 7.014, 5.86], [2.879, 1.605, 12.127], [7.788, 0.97, 8.937], [6.238, 1.427, 8.726], [0.658, 9.84, 6.31], [7.554, 4.51, 10.507], [2.009, 0.063, 5.756], [9.249, 5.858, 8.828], [0.725, 9.852, 7.919], [8.139, 0.497, 10.432], [9.653, 9.839, 12.36], [3.978, 0.544, 7.543], [3.627, 3.347, 6.168], [6.714, 7.84, 12.73], [1.074, 0.573, 10.52], [5.976, 8.555, 7.48], [4.214, 4.76, 5.569], [7.401, 4.099, 7.679], [7.662, 7.449, 13.987], [6.343, 6.467, 11.987], [4.044, 1.736, 9.885], [7.378, 3.981, 14.759], [0.36, 5.961, 8.945], [8.17, 10.183, 11.824], [5.626, 8.81, 13.541], [1.206, 9.807, 9.462], [7.537, 0.482, 13.047], [4.566, 9.791, 5.404], [4.319, 6.324, 6.064], [1.542, 10.017, 12.958], [0.807, 6.036, 10.494], [6.831, 4.506, 22.147], [9.418, 2.752, 23.246], [4.168, 9.755, 23.239], [1.732, 4.108, 17.759], [9.421, 9.752, 23.243], [8.272, 1.006, 23.671], [5.422, 6.253, 21.663], [2.7, 6.255, 21.858], [1.584, 4.506, 22.15], [3.74, 6.11, 19.874], [5.756, 4.087, 15.039], [7.778, 1.197, 16.657], [9.418, 6.251, 23.245], [5.462, 4.508, 23.622], [7.132, 3.704, 19.737], [2.614, 3.594, 14.375], [0.212, 8.008, 23.612], [4.176, 0.556, 19.18], [8.854, 2.481, 17.856], [1.585, 8.006, 22.142], [6.916, 10.214, 15.485], [8.27, 4.506, 23.674], [6.443, 6.432, 17.562], [0.211, 4.501, 23.62], [9.368, 0.994, 19.822], [0.881, 2.794, 16.41], [3.634, 7.843, 17.114], [10.302, 8.811, 16.838], [1.586, 0.931, 20.097], [6.834, 8.0, 22.144], [4.662, 6.926, 15.735], [2.698, 2.758, 21.862], [6.601, 0.926, 20.1], [6.041, 1.949, 17.586], [9.472, 7.722, 18.835], [0.173, 2.748, 21.664], [5.514, 2.588, 19.452], [7.952, 6.251, 21.852], [7.039, 8.362, 20.088], [5.419, 2.764, 21.663], [6.835, 1.005, 22.144], [2.697, 9.756, 21.851], [8.83, 9.564, 19.719], [5.461, 1.007, 23.611], [5.739, 9.668, 19.19], [2.327, 9.908, 19.279], [8.272, 7.998, 23.671], [9.344, 5.036, 19.652], [7.947, 2.757, 21.857], [3.021, 8.009, 23.669], [1.957, 5.02, 19.897], [4.168, 2.757, 23.248], [0.44, 5.683, 17.605], [1.582, 1.005, 22.144], [9.678, 0.251, 16.535], [3.021, 1.004, 23.67], [8.836, 7.484, 16.374], [0.17, 9.756, 21.658], [5.462, 8.006, 23.615], [0.336, 6.381, 19.508], [9.08, 3.018, 19.815], [3.021, 4.509, 23.679], [4.17, 6.256, 23.248], [0.267, 1.297, 18.005], [5.42, 9.751, 21.656], [2.118, 0.484, 17.51], [7.795, 2.463, 15.113], [0.599, 3.056, 18.975], [0.177, 6.251, 21.665], [1.679, 7.909, 20.045], [0.212, 1.0, 23.618], [7.944, 9.753, 21.862], [9.445, 6.436, 14.509], [4.223, 9.911, 11.291], [4.147, 8.122, 19.231], [4.049, 1.198, 16.882], [3.258, 5.971, 17.859], [5.006, 5.006, 16.86], [1.759, 8.355, 16.936], [6.616, 8.048, 15.912], [0.117, 4.729, 14.281], [4.75, 4.526, 19.456], [8.179, 5.021, 15.728], [0.217, 9.774, 18.658], [0.518, 1.981, 13.016], [4.706, 1.163, 14.844], [7.596, 9.946, 18.15], [4.978, 9.39, 17.177], [3.586, 3.26, 17.394], [8.42, 5.831, 17.752], [0.915, 3.193, 14.483], [5.973, 0.13, 13.908], [4.448, 3.013, 13.579]]}, "structure_after_r2SCAN": {"cell_angstrom": [10.5, 10.5, 29.0], "elements": "Si O Si O O Si Si O Si O O O O Si O Si O O O O Si O Si O O Si Si Si O O O O Si O O Si O O O Si O O O Si O Si O O O O O O O Si Si O O O O O O O Si Si Si O Si O O Si O O Hf Hf Hf Hf Hf O O O Hf Hf O Hf Hf O O O O O O Hf O O O O O O Hf Hf O Hf O O O O O O Hf O O O Hf O Hf O Hf Hf O O O O O Hf O Hf O O O O O Hf Hf O Hf Hf O O O O O O O O Yb O O Yb O Yb O Yb O O O O O O O O O Yb Ti Ti Yb", "tags": "111100101001000000000101111000010101001010100010101100110001111111110011222122222111221121121212111112121112121222121121221212121221122121112122111111111111111111111", "positions_angstrom": [[7.815, 5.114, 8.963], [10.469, 8.643, 14.744], [1.391, 0.963, 12.108], [0.444, 7.552, 12.63], [0.617, 8.298, 5.813], [5.634, 7.336, 8.493], [6.679, 4.863, 11.795], [6.863, 6.361, 8.943], [0.278, 9.096, 13.24], [8.092, 10.269, 7.889], [0.619, 5.64, 5.948], [4.937, 7.909, 9.812], [3.835, 1.949, 5.322], [0.667, 4.243, 6.778], [4.625, 6.351, 7.667], [8.202, 0.136, 6.294], [4.425, 3.103, 7.564], [7.179, 9.641, 5.482], [0.771, 4.534, 8.377], [8.822, 2.155, 8.523], [4.677, 1.736, 8.402], [5.292, 4.113, 11.878], [8.435, 2.931, 7.156], [2.752, 9.336, 9.278], [7.657, 4.521, 13.104], [1.14, 7.434, 11.163], [4.185, 1.02, 11.287], [1.352, 7.004, 6.408], [7.817, 1.752, 6.171], [5.42, 7.312, 5.321], [9.778, 3.491, 6.456], [0.455, 8.58, 10.23], [3.579, 0.453, 5.965], [7.456, 8.766, 11.488], [2.006, 3.444, 6.346], [3.673, 8.665, 10.413], [9.753, 10.49, 5.814], [1.272, 7.04, 8.042], [2.739, 7.656, 11.281], [5.799, 8.831, 5.887], [5.385, 1.411, 12.25], [2.869, 7.014, 5.86], [2.899, 1.616, 12.117], [7.788, 0.97, 8.937], [6.238, 1.427, 8.726], [0.658, 9.84, 6.31], [7.586, 4.497, 10.453], [2.009, 0.063, 5.756], [9.25, 5.878, 8.764], [0.725, 9.852, 7.919], [8.193, 0.509, 10.411], [9.67, 9.841, 12.359], [3.978, 0.544, 7.543], [3.627, 3.347, 6.168], [6.743, 7.835, 12.608], [1.093, 0.572, 10.509], [5.976, 8.555, 7.48], [4.214, 4.76, 5.569], [7.401, 4.099, 7.679], [7.699, 7.443, 13.856], [6.333, 6.472, 11.876], [4.002, 1.727, 9.858], [7.356, 4.017, 14.643], [0.356, 5.963, 8.934], [8.206, 10.179, 11.782], [5.664, 8.804, 13.438], [1.21, 9.802, 9.454], [7.538, 0.484, 12.976], [4.566, 9.791, 5.404], [4.319, 6.324, 6.064], [1.563, 10.036, 12.953], [0.771, 6.03, 10.491], [6.751, 4.651, 21.924], [9.338, 2.898, 23.023], [4.088, 9.9, 23.015], [1.678, 4.228, 17.638], [9.34, 9.898, 23.02], [8.192, 1.151, 23.448], [5.342, 6.399, 21.44], [2.62, 6.4, 21.635], [1.504, 4.651, 21.927], [3.661, 6.249, 19.698], [5.726, 4.126, 14.872], [7.722, 1.251, 16.529], [9.338, 6.397, 23.022], [5.382, 4.654, 23.399], [7.061, 3.844, 19.466], [2.658, 3.683, 14.355], [0.132, 8.153, 23.389], [4.064, 0.593, 18.952], [8.794, 2.555, 17.681], [1.505, 8.151, 21.919], [6.89, 10.242, 15.372], [8.19, 4.651, 23.451], [6.301, 6.488, 17.337], [0.131, 4.646, 23.396], [9.264, 1.135, 19.702], [0.857, 2.899, 16.282], [3.569, 7.95, 16.96], [10.198, 8.897, 16.767], [1.513, 1.047, 19.88], [6.754, 8.146, 21.92], [4.519, 7.027, 15.528], [2.617, 2.903, 21.639], [6.473, 1.082, 19.905], [5.968, 1.988, 17.416], [9.4, 7.854, 18.695], [0.093, 2.893, 21.441], [5.429, 2.763, 19.228], [7.872, 6.397, 21.629], [6.96, 8.492, 19.89], [5.339, 2.909, 21.439], [6.755, 1.151, 21.921], [2.617, 9.902, 21.627], [8.774, 9.718, 19.582], [5.381, 1.152, 23.388], [5.672, 9.804, 18.992], [2.241, 9.996, 19.067], [8.191, 8.144, 23.448], [9.276, 5.161, 19.467], [7.867, 2.902, 21.634], [2.941, 8.155, 23.446], [1.861, 5.151, 19.705], [4.088, 2.902, 23.025], [0.386, 5.796, 17.412], [1.502, 1.15, 21.921], [9.62, 0.326, 16.398], [2.941, 1.149, 23.446], [8.707, 7.575, 16.284], [0.09, 9.902, 21.435], [5.382, 8.151, 23.392], [0.252, 6.502, 19.298], [9.011, 3.143, 19.61], [2.941, 4.654, 23.456], [4.09, 6.401, 23.025], [0.219, 1.418, 17.833], [5.34, 9.896, 21.432], [2.029, 0.589, 17.306], [7.749, 2.492, 14.973], [0.509, 3.181, 18.801], [0.097, 6.396, 21.442], [1.608, 8.019, 19.856], [0.131, 1.146, 23.395], [7.864, 9.898, 21.638], [9.459, 6.473, 14.486], [4.189, 9.908, 11.289], [4.086, 8.227, 19.051], [3.963, 1.3, 16.727], [3.184, 6.076, 17.687], [4.871, 5.116, 16.57], [1.696, 8.5, 16.983], [6.537, 8.105, 15.698], [0.123, 4.801, 14.149], [4.64, 4.646, 19.383], [8.145, 5.06, 15.623], [0.114, 9.917, 18.526], [0.536, 2.006, 12.977], [4.67, 1.211, 14.715], [7.551, 10.1, 18.022], [4.943, 9.452, 16.989], [3.555, 3.357, 17.321], [8.261, 5.927, 17.64], [0.932, 3.271, 14.387], [5.953, 0.16, 13.805], [4.41, 3.05, 13.434]]}, "run_times": ["melt and quench of 2 cells with the learned potential PET-MAD, 64 runs (165 atoms): 2,220 to 6,643 s each on 4 vCPUs (AMD EPYC, Intel Xeon).", "r²SCAN relaxation in VASP, 127 runs (165 atoms): 1,233 to 15,288 s each on 16 vCPUs (AMD EPYC, Intel Xeon).", "HSE06 single point in VASP, 4 runs (165 atoms): 1,239 to 1,842 s each on 16 vCPUs (AMD EPYC, Intel Xeon)."]}